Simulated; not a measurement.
{"formula": "Bi2CoRuO8", "space_group": "Cmmm", "property": "orbital make-up of the electronic states", "method": {"name": "r²SCAN+U (U = 2.3 eV on Co), with Löwdin's projections of the states", "program": "our DFT code", "known_error": "In our tests on eleven compounds of Cr to Ni, VASP's U, which acts on other orbitals than our DFT code's, gave the d states 1 to 9 points more of the valence edge, in one made the lowest empty state another band's, and moved the d states' centre up by up to 0.4 eV and the anion's p down by up to 0.6 in the five where those were compared, while another choice of orbitals often changes a share by 10 to 60% of itself."}, "notes": ["Our DFT code projects the states on free atoms' orbitals, made orthogonal by Löwdin's method, and our own script averages over energy, so counts and shares are approximate.", "A shell's centre is the mean energy of the middle 80% of its filled states, over all its element's atoms, and its marks are the means around their 10% and 90% points. Its count includes its share of the bonds, so a formally empty shell has one too.", "What a shell has below the lowest energy that is counted, as in the 2s bands of N, O and F, is left out, so its count can be short.", "Energies are from the valence-band top, and states are counted down to −12 eV, or −17 for Bi 6s. A shell may have gaps between its marks, so its centre is a mean and needn't be a level. Weight in a distant band can pull a mark far out, and the centre too.", "The U lowers the filled states of the shell that it acts on and raises the empty ones, so these figures depend on its size.", "The shares of the highest filled and the lowest empty state are means over any states that are degenerate with them. Those within 0.3 eV can differ, since a flatter band nearby can outweigh that state.", "The rest of the states lies in shells that aren't named, such as most elements' outer s, or in no orbital, as between the atoms. Most metals' empty p shells aren't projected on, so their neighbours' counts and shares take in part of that weight.", "These states are calculated without spin–orbit coupling, which would split Bi 6p.", "The remaining notes are on the crystal's structure and ground state.", "The magnetic orders were compared without spin–orbit coupling, which is strong on Ru, and can change which is lowest.", "r²SCAN+U can choose the wrong magnetic order, or give one to a crystal that really has none."], "caution": "The crystal's structure or ground state is in some doubt; see the notes after the results.", "values": {"filled_shells": {"Bi 6s": {"electrons_per_atom": 1.2, "centre_eV": -9.82, "lower_mark_eV": -11.0, "upper_mark_eV": -3.0}, "Bi 6p": {"electrons_per_atom": 1.1, "centre_eV": -5.41, "lower_mark_eV": -7.0, "upper_mark_eV": -2.6}, "Co 3d": {"electrons_per_atom": 7.1, "centre_eV": -3.15, "lower_mark_eV": -5.6, "upper_mark_eV": -1.0}, "Ru 4d": {"electrons_per_atom": 5.7, "centre_eV": -3.88, "lower_mark_eV": -6.8, "upper_mark_eV": -0.6}, "O 2p": {"electrons_per_atom": 4.9, "centre_eV": -3.75, "lower_mark_eV": -6.8, "upper_mark_eV": -1.6}}, "shares_within_0.3_eV_of_the_valence_band_top_percent": {"Ru 4d": 37, "O 2p": 37, "Bi 6s": 9, "Co 3d": 9, "Bi 6p": 2, "the rest": 6}, "shares_within_0.3_eV_of_the_conduction_band_bottom_percent": {"O 2p": 44, "Ru 4d": 31, "Bi 6s": 15, "Co 3d": 2, "Bi 6p": 2, "the rest": 5}, "shares_of_the_highest_filled_state_percent": {"O 2p": 46, "Ru 4d": 22, "Co 3d": 14, "Bi 6s": 10, "Bi 6p": 2, "the rest": 5}, "shares_of_the_lowest_empty_state_percent": {"O 2p": 42, "Ru 4d": 32, "Bi 6s": 16, "Bi 6p": 3, "Co 3d": 2, "the rest": 4}}, "structure": {"cell": {"a": 6.673, "b": 6.637, "c": 6.667}, "sites": [["Bi", "4k", 0, 0, 0.247], ["Co", "2b", 0.5, 0, 0], ["Ru", "2c", 0.5, 0, 0.5], ["O", "4g", 0.2044, 0, 0], ["O", "4h", 0.2072, 0, 0.5], ["O", "8n", 0, 0.3181, 0.2653]], "relaxed_in": "r²SCAN+U (U = 2.3 eV on Co)", "starting_structure": "a calculated one from the Alexandria database"}, "ground_state": {"method": "r²SCAN+U", "program": "our DFT code", "energy_above_hull_meV_per_atom": 76, "magnetic_order": "antiferromagnetic"}, "notes_on_the_results": {"notes": ["The remaining notes are on the crystal's structure and ground state.", "In its magnetic order, a distortion shifts atoms by up to 0.03 Å, which is averaged out in the structure that is given.", "The electrons with a U may settle in several states, and this is the lowest that a search found in this cell.", "The crystal has moments on Ru, which has no U, and in our tests on such compounds so narrow a gap in r²SCAN+U was typically a seventh of HSE06's."]}, "run_times": {"this_property": ["Our DFT code, r²SCAN+U single point with density of states (24 atoms, 90 k-points, 648-point k-mesh for the density of states, spin-polarised): 1.8 min on 16 vCPUs (AMD EPYC)."]}}